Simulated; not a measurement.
{"formula": "Mg30CoFeO32", "space_group": "P4/mmm", "property": "electric field gradients and quadrupole couplings", "method": {"name": "r²SCAN+U (U = 2.3 eV on Co and 2.5 eV on Fe)", "program": "dft", "known_error": "In our tests on 74 crystals, none a known magnet or with a U, 83 quadrupole couplings lay typically 10% from the measured ones, but small ones can be far off, and in four salts with nearly degenerate d orbitals Fe's Mössbauer splittings were mostly 1.6 to 3 times too large."}, "notes": ["The gradients are for atoms at rest. Vzz is the tensor's principal value of largest size. A coupling is the size of eQVzz/h, for the isotope's tabulated quadrupole moment Q (Stone, IAEA, INDC(NDS)-0833, 2021). A site's number counts its element's sites in the structure's order.", "The remaining notes are on the crystal's structure and ground state.", "In our tests on oxides, the gap in r²SCAN with a U missed measured ones by 0.5 eV on average, and was about as often too wide as too narrow.", "r²SCAN+U can choose the wrong magnetic order, or give one to a crystal that really has none."], "caution": "Some of these results are doubtful; see the notes after them.", "values": {"sites": {"Mg1": {"Vzz_1e21_V_per_m2": -0.087, "asymmetry": 0.11, "isotope": "25Mg", "quadrupole_coupling_size_MHz": 0.419, "highest_NQR_line_MHz": 0.125}, "Mg2": {"Vzz_1e21_V_per_m2": -0.69, "asymmetry": 0.01, "isotope": "25Mg", "quadrupole_coupling_size_MHz": 3.31, "highest_NQR_line_MHz": 0.992}, "Mg3": {"Vzz_1e21_V_per_m2": 0.197, "asymmetry": 0.9, "isotope": "25Mg", "quadrupole_coupling_size_MHz": 0.948, "highest_NQR_line_MHz": 0.255}, "Mg4": {"Vzz_1e21_V_per_m2": -0.102, "asymmetry": 0.19, "isotope": "25Mg", "quadrupole_coupling_size_MHz": 0.489, "highest_NQR_line_MHz": 0.146}, "Mg5": {"Vzz_1e21_V_per_m2": 0.135, "asymmetry": 0.3, "isotope": "25Mg", "quadrupole_coupling_size_MHz": 0.649, "highest_NQR_line_MHz": 0.191}, "Mg6": {"Vzz_1e21_V_per_m2": 0.184, "asymmetry": 0.68, "isotope": "25Mg", "quadrupole_coupling_size_MHz": 0.885, "highest_NQR_line_MHz": 0.247}, "Mg7": {"Vzz_1e21_V_per_m2": 0.085, "asymmetry": 0.19, "isotope": "25Mg", "quadrupole_coupling_size_MHz": 0.411, "highest_NQR_line_MHz": 0.122}, "Mg8": {"Vzz_1e21_V_per_m2": 0.098, "asymmetry": 0.59, "isotope": "25Mg", "quadrupole_coupling_size_MHz": 0.474, "highest_NQR_line_MHz": 0.134}, "Co": {"Vzz_1e21_V_per_m2": 10.7, "asymmetry": 0.01, "Vzz_axis": "at 55° to its shortest bond (to O)", "isotope": "59Co", "quadrupole_coupling_size_MHz": 109, "highest_NQR_line_MHz": 23.3}, "Fe": {"Vzz_1e21_V_per_m2": 19.8, "asymmetry": 0.08}, "O1": {"Vzz_1e21_V_per_m2": 1.7, "asymmetry": 0.31, "isotope": "17O", "quadrupole_coupling_size_MHz": 1.05, "highest_NQR_line_MHz": 0.309}, "O2": {"Vzz_1e21_V_per_m2": 0.98, "asymmetry": 0.95, "isotope": "17O", "quadrupole_coupling_size_MHz": 0.609, "highest_NQR_line_MHz": 0.162}, "O3": {"Vzz_1e21_V_per_m2": 0.067, "asymmetry": 0.58, "isotope": "17O", "quadrupole_coupling_size_MHz": 0.042, "highest_NQR_line_MHz": 0.012}, "O4": {"Vzz_1e21_V_per_m2": -0.089, "asymmetry": 0.06, "isotope": "17O", "quadrupole_coupling_size_MHz": 0.055, "highest_NQR_line_MHz": 0.016}, "O5": {"Vzz_1e21_V_per_m2": 1.72, "asymmetry": 0.32, "isotope": "17O", "quadrupole_coupling_size_MHz": 1.06, "highest_NQR_line_MHz": 0.313}, "O6": {"Vzz_1e21_V_per_m2": 0.157, "asymmetry": 0.76, "isotope": "17O", "quadrupole_coupling_size_MHz": 0.097, "highest_NQR_line_MHz": 0.027}, "O7": {"Vzz_1e21_V_per_m2": 1.17, "asymmetry": 0.33, "isotope": "17O", "quadrupole_coupling_size_MHz": 0.723, "highest_NQR_line_MHz": 0.213}, "O8": {"Vzz_1e21_V_per_m2": -0.102, "asymmetry": 0.86, "isotope": "17O", "quadrupole_coupling_size_MHz": 0.063, "highest_NQR_line_MHz": 0.017}}}, "structure": {"cell": {"a": 8.419, "c": 8.431}, "sites": [["Mg", "1a", 0, 0, 0], ["Mg", "1c", 0.5, 0.5, 0], ["Mg", "2e", 0, 0.5, 0.5], ["Mg", "2f", 0, 0.5, 0], ["Mg", "4j", 0.25, 0.25, 0], ["Mg", "4k", 0.2493, 0.2493, 0.5], ["Mg", "8s", 0.25, 0, 0.25], ["Mg", "8t", 0.25, 0.5, 0.2495], ["Co", "1b", 0, 0, 0.5], ["Fe", "1d", 0.5, 0.5, 0.5], ["O", "2g", 0, 0, 0.2471], ["O", "2h", 0.5, 0.5, 0.2434], ["O", "4i", 0, 0.5, 0.2497], ["O", "4l", 0.25, 0, 0], ["O", "4m", 0.2526, 0, 0.5], ["O", "4n", 0.2491, 0.5, 0], ["O", "4o", 0.2466, 0.5, 0.5], ["O", "8r", 0.2499, 0.2499, 0.2505]], "relaxed_in": "r²SCAN+U (U = 2.3 eV on Co and 2.5 eV on Fe)", "starting_structure": "a calculated one from the Materials Project"}, "ground_state": {"method": "r²SCAN+U", "program": "dft", "energy_above_hull_meV_per_atom": 6, "magnetic_order": "ferrimagnetic", "kind_of_order_is_decided_in_this_method": false}, "notes_on_the_results": {"notes": ["By Löwdin's projections, Co's d orbitals hold 7.28 electrons, and dxy + dx²−y² − (dxz + dyz)/2 − dz² is +0.41, with z along the axis of Vzz. These counts move charge from anions to cations, so they compare only between sites with like neighbours, and to about 0.03 electron. A positive imbalance makes Vzz more positive, but uneven p orbitals, which aren't counted, often outweigh it.", "The gradients are those of the magnetic state, whose order, uneven filling of the orbitals or slight distortion can give a site a gradient or an asymmetry that the structure's symmetry forbids. Where it makes a site's atoms differ, the largest is given. Vzz runs from +0.09 to +0.13 at Mg5, from +0.13 to +0.18 at Mg6 and from −0.10 to +0.07 at O8. An NQR line leaves out the hyperfine field of that order, which would split it.", "Where the asymmetry is near 1, Vzz's sign and axis say little.", "The remaining notes are on the crystal's structure and ground state.", "The lowest calculated mixture of competing phases rests on the fitted energy of Co, with which that metal's compounds are usually off by 0.1 eV for each of its atoms, and seldom by over 0.3. Alloys and other metal-rich compounds of Co are left out in r²SCAN+U, and one of them might lower the mixture.", "The magnetic order is undecided, since the lowest states are too close to rank with confidence.", "The electrons with a U may settle in several states, and this is the lowest that a search found in this cell."]}, "run_times": {"this_property": ["r²SCAN+U single point with electric field gradients (64 atoms, 96 k-points, spin-polarised): 88 s on 16 vCPUs (AMD EPYC).", "r²SCAN+U single point (64 atoms, 96 k-points, spin-polarised): 2.9 min on 16 vCPUs (AMD EPYC).", "Together these used 69 vCPU-minutes."]}}